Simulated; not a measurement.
{"series": "the dangling bonds of one stack, in a stack of HfSiO₄ on Si(001)", "what_changes": "its site", "about": "These values are gathered from the members' own records, and the series may have further members that aren't given here. A pair of members is compared in the methods that have both. The methods disagree on it if two put it in opposite orders, each by more than any stated margin, and it's otherwise too close to tell if one is within that margin. Signs are counted likewise. A percentage is null where the mean size is within the margin. Agreement between methods doesn't show that they're right.", "quantities": [{"quantity": "the level +1/0, in eV over the valence edge of Si", "methods_and_checks": ["Plane-wave PAW DFT, with waves that fade out about a cutoff of 510 eV and end at 561, the one k-point (¼, ¼, ¼) and 0.01 eV of Gaussian smearing. The meta-GGA r²SCAN and the screened hybrid HSE06 each relaxed all the atoms, at a fixed lattice. Each cell is a periodic stack of 200 to 350 atoms or so, and a charge's images are corrected for in a model of layered dielectrics. Each charge has the lowest form that a search found near that site with the charge kept at the defect. Where a level lies outside the stack's gap, one of its charges is only metastable, and may lie several eV over a form that gives its carrier to the bands. A layer's band edges are calculated apart, in the same functional on a k-mesh, and lined up by the potential at its inner atoms. They are the bulk material's, and lack a thin layer's confinement, though a monolayer's are those of the lone sheet. A crystal's have r²SCAN's shift from spin–orbit coupling, which nothing else has, and a glass's lie in the tails of its bands. Against 10 measured levels of dangling bonds at Si and SiC under SiO₂, HSE06 was 0.58 eV off on average (28% of the gap). That failed our check, as it did no better between like cases than predicting no change. On Si its +1/0 levels were on average 0.31 eV too low (28%), and its 0/−1 levels 0.13 eV too high (12%). On SiC those of a C adatom over a second-layer C, which may not be the measured centre, were 2.01 eV too high (62%). Against 46 measured levels of main-group defects in bulk crystals, placed in the middle of such stacks' channels, HSE06 gave a value for 43, and was 0.13 eV off on average (7% of the gap). That missed our marks, but beat predicting no change between like cases. Against 24 measured levels of transition metals placed likewise, HSE06 was 0.18 eV off on average (13% of the gap). That passed our check. Against 9 measured levels in insulators, which are less surely assigned, HSE06 gave a value for 7, and was 0.54 eV off on average (8% of the insulator's calculated gap), mostly too low. That missed our marks, but beat predicting no change between like cases. Against 36 measured valence offsets at insulators, HSE06 was 0.73 eV off on average (36% of their size), mostly too low. That missed our marks, but beat predicting no change between like cases. HSE06's isotropic hyperfine couplings were a median of 22% from 9 measured ones. That missed our marks, but beat predicting no change between like cases."], "members": [{"member": "a dangling bond on Si, backed by three Si, 0.6 Å into the Si from interface 2, the lower (001) face of Si under HfSiO₄ (at H126)", "HSE06": 0.09, "HISS": 0.2, "TASK": -0.28, "r²SCAN": -0.18}, {"member": "a dangling bond on Si, backed by three Si, 0.7 Å into the Si from interface 1, the upper (001) face of Si under HfSiO₄ (at H114)", "HSE06": 0.11, "HISS": 0.24, "TASK": -0.21, "r²SCAN": -0.16}, {"member": "a dangling bond on Si, backed by two Si and one O, 0.6 Å into the Si from interface 2, the lower (001) face of Si under HfSiO₄ (at H120)", "note": "In r²SCAN charge −1 lies 1.27 eV lower, by its relaxation alone, once the defect has moved to a site nearby, which isn't counted here.", "HSE06": 0.37, "HISS": 0.48, "TASK": 0.12, "r²SCAN": 0.09}, {"member": "a dangling bond on Si, backed by two Si and one O, 0.7 Å into the Si from interface 1, the upper (001) face of Si under HfSiO₄ (at H108)", "HSE06": 0.36, "HISS": 0.49, "TASK": 0.03, "r²SCAN": 0.05}], "agreement": {"margin": 0.05, "HISS against HSE06": {"on_each_member's_sign": {"agree": 4, "disagree": 0}, "on_each_pair's_order": {"agree": 4, "disagree": 0, "too_close_to_tell": 2}, "mean_difference": 0.12, "mean_absolute_difference_as_percent_of_the_mean_size": 51.6, "mean_absolute_difference_in_changes_between_members_as_percent_of_their_mean_size": 7.3}, "TASK against HSE06": {"on_each_member's_sign": {"agree": 1, "disagree": 2, "too_close_to_tell": 1}, "on_each_pair's_order": {"agree": 4, "disagree": 0, "too_close_to_tell": 2}, "mean_difference": -0.318, "mean_absolute_difference_as_percent_of_the_mean_size": 136.6, "mean_absolute_difference_in_changes_between_members_as_percent_of_their_mean_size": 33.9}, "r²SCAN against HSE06": {"on_each_member's_sign": {"agree": 1, "disagree": 2, "too_close_to_tell": 1}, "on_each_pair's_order": {"agree": 4, "disagree": 0, "too_close_to_tell": 2}, "mean_difference": -0.283, "mean_absolute_difference_as_percent_of_the_mean_size": 121.5, "mean_absolute_difference_in_changes_between_members_as_percent_of_their_mean_size": 11.9}}}, {"quantity": "the level 0/−1, in eV over the valence edge of Si", "methods_and_checks": ["Plane-wave PAW DFT, with waves that fade out about a cutoff of 510 eV and end at 561, the one k-point (¼, ¼, ¼) and 0.01 eV of Gaussian smearing. The meta-GGA r²SCAN and the screened hybrid HSE06 each relaxed all the atoms, at a fixed lattice. Each cell is a periodic stack of 200 to 350 atoms or so, and a charge's images are corrected for in a model of layered dielectrics. Each charge has the lowest form that a search found near that site with the charge kept at the defect. Where a level lies outside the stack's gap, one of its charges is only metastable, and may lie several eV over a form that gives its carrier to the bands. A layer's band edges are calculated apart, in the same functional on a k-mesh, and lined up by the potential at its inner atoms. They are the bulk material's, and lack a thin layer's confinement, though a monolayer's are those of the lone sheet. A crystal's have r²SCAN's shift from spin–orbit coupling, which nothing else has, and a glass's lie in the tails of its bands. Against 10 measured levels of dangling bonds at Si and SiC under SiO₂, HSE06 was 0.58 eV off on average (28% of the gap). That failed our check, as it did no better between like cases than predicting no change. On Si its +1/0 levels were on average 0.31 eV too low (28%), and its 0/−1 levels 0.13 eV too high (12%). On SiC those of a C adatom over a second-layer C, which may not be the measured centre, were 2.01 eV too high (62%). Against 46 measured levels of main-group defects in bulk crystals, placed in the middle of such stacks' channels, HSE06 gave a value for 43, and was 0.13 eV off on average (7% of the gap). That missed our marks, but beat predicting no change between like cases. Against 24 measured levels of transition metals placed likewise, HSE06 was 0.18 eV off on average (13% of the gap). That passed our check. Against 9 measured levels in insulators, which are less surely assigned, HSE06 gave a value for 7, and was 0.54 eV off on average (8% of the insulator's calculated gap), mostly too low. That missed our marks, but beat predicting no change between like cases. Against 36 measured valence offsets at insulators, HSE06 was 0.73 eV off on average (36% of their size), mostly too low. That missed our marks, but beat predicting no change between like cases. HSE06's isotropic hyperfine couplings were a median of 22% from 9 measured ones. That missed our marks, but beat predicting no change between like cases."], "members": [{"member": "a dangling bond on Si, backed by three Si, 0.6 Å into the Si from interface 2, the lower (001) face of Si under HfSiO₄ (at H126)", "HSE06": 0.85, "HISS": 1.21, "TASK": 0.57, "r²SCAN": 0.6}, {"member": "a dangling bond on Si, backed by three Si, 0.7 Å into the Si from interface 1, the upper (001) face of Si under HfSiO₄ (at H114)", "HSE06": 0.93, "HISS": 1.3, "TASK": 0.73, "r²SCAN": 0.67}, {"member": "a dangling bond on Si, backed by two Si and one O, 0.6 Å into the Si from interface 2, the lower (001) face of Si under HfSiO₄ (at H120)", "note": "In r²SCAN charge −1 lies 1.27 eV lower, by its relaxation alone, once the defect has moved to a site nearby, which isn't counted here.", "HSE06": 1.14, "HISS": 1.45, "TASK": 1.12, "r²SCAN": 0.89}, {"member": "a dangling bond on Si, backed by two Si and one O, 0.7 Å into the Si from interface 1, the upper (001) face of Si under HfSiO₄ (at H108)", "HSE06": 1.06, "HISS": 1.4, "TASK": 0.95, "r²SCAN": 0.8}], "agreement": {"margin": 0.05, "HISS against HSE06": {"on_each_member's_sign": {"agree": 4, "disagree": 0}, "on_each_pair's_order": {"agree": 5, "disagree": 0, "too_close_to_tell": 1}, "mean_difference": 0.345, "mean_absolute_difference_as_percent_of_the_mean_size": 34.7, "mean_absolute_difference_in_changes_between_members_as_percent_of_their_mean_size": 20.0}, "TASK against HSE06": {"on_each_member's_sign": {"agree": 4, "disagree": 0}, "on_each_pair's_order": {"agree": 6, "disagree": 0}, "mean_difference": -0.152, "mean_absolute_difference_as_percent_of_the_mean_size": 15.3, "mean_absolute_difference_in_changes_between_members_as_percent_of_their_mean_size": 87.0}, "r²SCAN against HSE06": {"on_each_member's_sign": {"agree": 4, "disagree": 0}, "on_each_pair's_order": {"agree": 6, "disagree": 0}, "mean_difference": -0.255, "mean_absolute_difference_as_percent_of_the_mean_size": 25.6, "mean_absolute_difference_in_changes_between_members_as_percent_of_their_mean_size": 4.0}}}, {"quantity": "the formation energy of charge +1, in eV, from the site with its H, with atoms exchanged with their elements and the Fermi level at the valence edge of Si", "methods_and_checks": ["Plane-wave PAW DFT, with waves that fade out about a cutoff of 510 eV and end at 561, the one k-point (¼, ¼, ¼) and 0.01 eV of Gaussian smearing. The meta-GGA r²SCAN and the screened hybrid HSE06 each relaxed all the atoms, at a fixed lattice. Each cell is a periodic stack of 200 to 350 atoms or so, and a charge's images are corrected for in a model of layered dielectrics. Each charge has the lowest form that a search found near that site with the charge kept at the defect. Where a level lies outside the stack's gap, one of its charges is only metastable, and may lie several eV over a form that gives its carrier to the bands. A layer's band edges are calculated apart, in the same functional on a k-mesh, and lined up by the potential at its inner atoms. They are the bulk material's, and lack a thin layer's confinement, though a monolayer's are those of the lone sheet. A crystal's have r²SCAN's shift from spin–orbit coupling, which nothing else has, and a glass's lie in the tails of its bands. Against 10 measured levels of dangling bonds at Si and SiC under SiO₂, HSE06 was 0.58 eV off on average (28% of the gap). That failed our check, as it did no better between like cases than predicting no change. On Si its +1/0 levels were on average 0.31 eV too low (28%), and its 0/−1 levels 0.13 eV too high (12%). On SiC those of a C adatom over a second-layer C, which may not be the measured centre, were 2.01 eV too high (62%). Against 46 measured levels of main-group defects in bulk crystals, placed in the middle of such stacks' channels, HSE06 gave a value for 43, and was 0.13 eV off on average (7% of the gap). That missed our marks, but beat predicting no change between like cases. Against 24 measured levels of transition metals placed likewise, HSE06 was 0.18 eV off on average (13% of the gap). That passed our check. Against 9 measured levels in insulators, which are less surely assigned, HSE06 gave a value for 7, and was 0.54 eV off on average (8% of the insulator's calculated gap), mostly too low. That missed our marks, but beat predicting no change between like cases. Against 36 measured valence offsets at insulators, HSE06 was 0.73 eV off on average (36% of their size), mostly too low. That missed our marks, but beat predicting no change between like cases. HSE06's isotropic hyperfine couplings were a median of 22% from 9 measured ones. That missed our marks, but beat predicting no change between like cases."], "members": [{"member": "a dangling bond on Si, backed by three Si, 0.6 Å into the Si from interface 2, the lower (001) face of Si under HfSiO₄ (at H126)", "HSE06": 1.1, "HISS": 1.05, "r²SCAN": 1.32}, {"member": "a dangling bond on Si, backed by three Si, 0.7 Å into the Si from interface 1, the upper (001) face of Si under HfSiO₄ (at H114)", "HSE06": 1.04, "HISS": 0.98, "r²SCAN": 1.25}, {"member": "a dangling bond on Si, backed by two Si and one O, 0.6 Å into the Si from interface 2, the lower (001) face of Si under HfSiO₄ (at H120)", "note": "In r²SCAN charge −1 lies 1.27 eV lower, by its relaxation alone, once the defect has moved to a site nearby, which isn't counted here.", "HSE06": 0.85, "HISS": 0.84, "r²SCAN": 1.08}, {"member": "a dangling bond on Si, backed by two Si and one O, 0.7 Å into the Si from interface 1, the upper (001) face of Si under HfSiO₄ (at H108)", "HSE06": 0.91, "HISS": 0.86, "r²SCAN": 1.18}], "agreement": {"margin": 0.05, "all methods": {"on_each_member's_sign": {"agree": 4, "disagree": 0}, "on_each_pair's_order": {"agree": 5, "disagree": 0, "too_close_to_tell": 1}}, "HISS against HSE06": {"on_each_member's_sign": {"agree": 4, "disagree": 0}, "on_each_pair's_order": {"agree": 5, "disagree": 0, "too_close_to_tell": 1}, "mean_difference": -0.0425, "mean_absolute_difference_as_percent_of_the_mean_size": 4.4, "mean_absolute_difference_in_changes_between_members_as_percent_of_their_mean_size": 17.0}, "r²SCAN against HSE06": {"on_each_member's_sign": {"agree": 4, "disagree": 0}, "on_each_pair's_order": {"agree": 6, "disagree": 0}, "mean_difference": 0.232, "mean_absolute_difference_as_percent_of_the_mean_size": 23.8, "mean_absolute_difference_in_changes_between_members_as_percent_of_their_mean_size": 21.6}}}, {"quantity": "the formation energy of charge 0, in eV, from the site with its H, with atoms exchanged with their elements", "methods_and_checks": ["Plane-wave PAW DFT, with waves that fade out about a cutoff of 510 eV and end at 561, the one k-point (¼, ¼, ¼) and 0.01 eV of Gaussian smearing. The meta-GGA r²SCAN and the screened hybrid HSE06 each relaxed all the atoms, at a fixed lattice. Each cell is a periodic stack of 200 to 350 atoms or so, and a charge's images are corrected for in a model of layered dielectrics. Each charge has the lowest form that a search found near that site with the charge kept at the defect. Where a level lies outside the stack's gap, one of its charges is only metastable, and may lie several eV over a form that gives its carrier to the bands. A layer's band edges are calculated apart, in the same functional on a k-mesh, and lined up by the potential at its inner atoms. They are the bulk material's, and lack a thin layer's confinement, though a monolayer's are those of the lone sheet. A crystal's have r²SCAN's shift from spin–orbit coupling, which nothing else has, and a glass's lie in the tails of its bands. Against 10 measured levels of dangling bonds at Si and SiC under SiO₂, HSE06 was 0.58 eV off on average (28% of the gap). That failed our check, as it did no better between like cases than predicting no change. On Si its +1/0 levels were on average 0.31 eV too low (28%), and its 0/−1 levels 0.13 eV too high (12%). On SiC those of a C adatom over a second-layer C, which may not be the measured centre, were 2.01 eV too high (62%). Against 46 measured levels of main-group defects in bulk crystals, placed in the middle of such stacks' channels, HSE06 gave a value for 43, and was 0.13 eV off on average (7% of the gap). That missed our marks, but beat predicting no change between like cases. Against 24 measured levels of transition metals placed likewise, HSE06 was 0.18 eV off on average (13% of the gap). That passed our check. Against 9 measured levels in insulators, which are less surely assigned, HSE06 gave a value for 7, and was 0.54 eV off on average (8% of the insulator's calculated gap), mostly too low. That missed our marks, but beat predicting no change between like cases. Against 36 measured valence offsets at insulators, HSE06 was 0.73 eV off on average (36% of their size), mostly too low. That missed our marks, but beat predicting no change between like cases. HSE06's isotropic hyperfine couplings were a median of 22% from 9 measured ones. That missed our marks, but beat predicting no change between like cases."], "members": [{"member": "a dangling bond on Si, backed by three Si, 0.6 Å into the Si from interface 2, the lower (001) face of Si under HfSiO₄ (at H126)", "HSE06": 1.19, "HISS": 1.25, "r²SCAN": 1.13}, {"member": "a dangling bond on Si, backed by three Si, 0.7 Å into the Si from interface 1, the upper (001) face of Si under HfSiO₄ (at H114)", "HSE06": 1.15, "HISS": 1.22, "r²SCAN": 1.09}, {"member": "a dangling bond on Si, backed by two Si and one O, 0.6 Å into the Si from interface 2, the lower (001) face of Si under HfSiO₄ (at H120)", "note": "In r²SCAN charge −1 lies 1.27 eV lower, by its relaxation alone, once the defect has moved to a site nearby, which isn't counted here.", "HSE06": 1.23, "HISS": 1.32, "r²SCAN": 1.17}, {"member": "a dangling bond on Si, backed by two Si and one O, 0.7 Å into the Si from interface 1, the upper (001) face of Si under HfSiO₄ (at H108)", "HSE06": 1.28, "HISS": 1.36, "r²SCAN": 1.23}], "agreement": {"margin": 0.05, "all methods": {"on_each_member's_sign": {"agree": 4, "disagree": 0}, "on_each_pair's_order": {"agree": 3, "disagree": 0, "too_close_to_tell": 3}}, "HISS against HSE06": {"on_each_member's_sign": {"agree": 4, "disagree": 0}, "on_each_pair's_order": {"agree": 3, "disagree": 0, "too_close_to_tell": 3}, "mean_difference": 0.075, "mean_absolute_difference_as_percent_of_the_mean_size": 6.2, "mean_absolute_difference_in_changes_between_members_as_percent_of_their_mean_size": 23.3}, "r²SCAN against HSE06": {"on_each_member's_sign": {"agree": 4, "disagree": 0}, "on_each_pair's_order": {"agree": 3, "disagree": 0, "too_close_to_tell": 3}, "mean_difference": -0.0575, "mean_absolute_difference_as_percent_of_the_mean_size": 4.7, "mean_absolute_difference_in_changes_between_members_as_percent_of_their_mean_size": 7.0}}}, {"quantity": "the formation energy of charge −1, in eV, from the site with its H, with atoms exchanged with their elements and the Fermi level at the valence edge of Si", "methods_and_checks": ["Plane-wave PAW DFT, with waves that fade out about a cutoff of 510 eV and end at 561, the one k-point (¼, ¼, ¼) and 0.01 eV of Gaussian smearing. The meta-GGA r²SCAN and the screened hybrid HSE06 each relaxed all the atoms, at a fixed lattice. Each cell is a periodic stack of 200 to 350 atoms or so, and a charge's images are corrected for in a model of layered dielectrics. Each charge has the lowest form that a search found near that site with the charge kept at the defect. Where a level lies outside the stack's gap, one of its charges is only metastable, and may lie several eV over a form that gives its carrier to the bands. A layer's band edges are calculated apart, in the same functional on a k-mesh, and lined up by the potential at its inner atoms. They are the bulk material's, and lack a thin layer's confinement, though a monolayer's are those of the lone sheet. A crystal's have r²SCAN's shift from spin–orbit coupling, which nothing else has, and a glass's lie in the tails of its bands. Against 10 measured levels of dangling bonds at Si and SiC under SiO₂, HSE06 was 0.58 eV off on average (28% of the gap). That failed our check, as it did no better between like cases than predicting no change. On Si its +1/0 levels were on average 0.31 eV too low (28%), and its 0/−1 levels 0.13 eV too high (12%). On SiC those of a C adatom over a second-layer C, which may not be the measured centre, were 2.01 eV too high (62%). Against 46 measured levels of main-group defects in bulk crystals, placed in the middle of such stacks' channels, HSE06 gave a value for 43, and was 0.13 eV off on average (7% of the gap). That missed our marks, but beat predicting no change between like cases. Against 24 measured levels of transition metals placed likewise, HSE06 was 0.18 eV off on average (13% of the gap). That passed our check. Against 9 measured levels in insulators, which are less surely assigned, HSE06 gave a value for 7, and was 0.54 eV off on average (8% of the insulator's calculated gap), mostly too low. That missed our marks, but beat predicting no change between like cases. Against 36 measured valence offsets at insulators, HSE06 was 0.73 eV off on average (36% of their size), mostly too low. That missed our marks, but beat predicting no change between like cases. HSE06's isotropic hyperfine couplings were a median of 22% from 9 measured ones. That missed our marks, but beat predicting no change between like cases."], "members": [{"member": "a dangling bond on Si, backed by three Si, 0.6 Å into the Si from interface 2, the lower (001) face of Si under HfSiO₄ (at H126)", "HSE06": 2.04, "HISS": 2.46, "r²SCAN": 1.73}, {"member": "a dangling bond on Si, backed by three Si, 0.7 Å into the Si from interface 1, the upper (001) face of Si under HfSiO₄ (at H114)", "HSE06": 2.08, "HISS": 2.51, "r²SCAN": 1.77}, {"member": "a dangling bond on Si, backed by two Si and one O, 0.6 Å into the Si from interface 2, the lower (001) face of Si under HfSiO₄ (at H120)", "note": "In r²SCAN charge −1 lies 1.27 eV lower, by its relaxation alone, once the defect has moved to a site nearby, which isn't counted here.", "HSE06": 2.37, "HISS": 2.77, "r²SCAN": 2.06}, {"member": "a dangling bond on Si, backed by two Si and one O, 0.7 Å into the Si from interface 1, the upper (001) face of Si under HfSiO₄ (at H108)", "HSE06": 2.34, "HISS": 2.75, "r²SCAN": 2.03}], "agreement": {"margin": 0.05, "all methods": {"on_each_member's_sign": {"agree": 4, "disagree": 0}, "on_each_pair's_order": {"agree": 4, "disagree": 0, "too_close_to_tell": 2}}, "HISS against HSE06": {"on_each_member's_sign": {"agree": 4, "disagree": 0}, "on_each_pair's_order": {"agree": 4, "disagree": 0, "too_close_to_tell": 2}, "mean_difference": 0.415, "mean_absolute_difference_as_percent_of_the_mean_size": 18.8, "mean_absolute_difference_in_changes_between_members_as_percent_of_their_mean_size": 8.0}, "r²SCAN against HSE06": {"on_each_member's_sign": {"agree": 4, "disagree": 0}, "on_each_pair's_order": {"agree": 4, "disagree": 0, "too_close_to_tell": 2}, "mean_difference": -0.31, "mean_absolute_difference_as_percent_of_the_mean_size": 14.0, "mean_absolute_difference_in_changes_between_members_as_percent_of_their_mean_size": 0.0}}}]}